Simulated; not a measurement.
{"step": "NH3* → NH2* + H*", "face": "θ-CuAl₂(101)", "about": "Part of a network of reactions for the thermal atomic layer deposition of CuAl2 on itself. The slab was cut from the crystal at rev-vdW-DF2's lattice (a = 6.044, c = 4.870 Å), and is 6.3 Å thick, with its lowest 42% of atoms held and Al and Cu outermost. In rev-vdW-DF2 its surface energy is 20% above that of the lowest face that was tried, (001), at chemical potentials midway between those of the film's equilibria with its two neighbouring solids. In rev-vdW-DF2's tests of this slab with Cl, CO and an adatom, a finer k-mesh than the energies' moved an energy of adsorption by up to 0.03 eV (2.5%), a wider cell (where the site was the same) by 0.01 eV (1.1%), and more held layers by 0.11 eV (10.4%), where the percentages are of those energies' mean size. By rev-vdW-DF2's static energies this ending would take up more Al even at the film's Al-poor limit, so a lone fragment here binds to a face that would probably be partly covered. The film is taken to be this form of the crystal, though it may grow in another, or be amorphous.", "method": "Plane-wave PAW DFT in our DFT code. rev-vdW-DF2 made the structures and vibrations, from starts that learned potentials proposed, and r²SCAN+rVV10, optB88-vdW and RPBE are single points on those structures. optB88-vdW is close kin to rev-vdW-DF2, so their agreement shows little, and RPBE has no dispersion, so it binds large fragments too weakly. A star marks what is adsorbed. Each fragment is alone in its cell on a clean face, where a film that grows is crowded and rough. Energies are electronic, with no zero-point energy unless they say so. The slab is Al48Cu24, with its lowest 30 atoms held, in a cell of 1.41 nm² by 22.5 Å, with a dipole correction. Its k-mesh is 2×2 shifted for structures and 3×3 shifted for energies, which are extrapolated from a Gaussian smearing of 0.2 eV. Each energy had a search for lower electronic states. rev-vdW-DF2's also tested for a magnet, and the other methods have spin only where it found one. Wavenumbers are with the slab held still, so by the reduced mass the stretch of a bond to one of its atoms is too low, by up to about half where that atom is much the lighter. Reactants and products are each at their lowest found, and apart, from runs that aren't among those timed here. Free molecules and solids were relaxed in rev-vdW-DF2 too, in cells and meshes of their own, and each method has one cutoff for them and the slab. Atoms count as bonded within 1.22 times the sum of their covalent radii plus 0.1 Å, and hollows of different stacking aren't told apart.", "search": "The learned potential PET-MAD began 18 scans and 40 guesses with the bonds half made, and refined the lowest, which it also tried at 24 other places. Another learned potential climbed from 32 copies of the lowest tops. DFT tried 4 of the lowest paths, and a lower one may exist. Moves between sites and conformers are taken to be faster than the step. One calculator jumped between all these structures, which is the likely cause of any warning on its trajectory's energy.", "known_errors": ["Against 15 barriers of small molecules on Ru, Rh, Ir and NiAl, derived from measurements (three are those of functionals that match molecular beams, one of them RPBE), the mean absolute error was 0.41 eV (46% of the mean size) in rev-vdW-DF2, 0.50 (55%) in r²SCAN+rVV10, 0.35 (39%) in optB88-vdW and 0.16 (18%) in RPBE. On average rev-vdW-DF2 put the 7 from the gas 0.56 eV (77%) too low, the 5 splittings on the surface 0.29 eV (31%) too low and the 3 recombinations 0.28 eV (22%) too high. In rev-vdW-DF2, 29 differences between them of over 0.2 eV (0.87 on average) were 58% off, and 86% had the right sign. So rev-vdW-DF2 missed our pass mark (0.2 eV and 25%, with differences under 50% off and 85% right in sign). RPBE met it. Trends between faces are barely tested. No measured case had a halogen, a precursor or a large ligand, or was on Mo or a silicide.", "A random 162 steps were searched again on PET-MAD alone, about three times as hard and from another seed. In rev-vdW-DF2 its top was over 0.1 eV lower (about 14% of a typical barrier) in 24, and that much higher in 11. Only 10 of the lower ones were converged saddles that lead to the products, and those were at most 0.5 eV lower.", "As a test of the program alone, VASP made r²SCAN+rVV10 single points on the same structures for 1099 steps of smaller fragments without spin. Its barriers differed from our DFT code's by a mean 0.004 eV (0.6% of their mean size), and by at most 0.03."], "outcome": "The top is a saddle that was converged on DFT's forces, with a negative curvature along its mode. DFT relaxations from its two sides gave the structures before and after it. Those could stop at 0.05 eV/Å, so either may be a shelf and no true minimum.", "top_above_the_reactants_eV": {"rev-vdW-DF2": 0.94, "r²SCAN+rVV10": 1.07, "optB88-vdW": 0.94, "RPBE": 1.04, "range": "0.13 eV, 13% of their mean size (0.13 eV without RPBE)"}, "top_above_the_free_molecule_eV": {"rev-vdW-DF2": 0.09, "r²SCAN+rVV10": 0.05, "optB88-vdW": 0.1, "RPBE": 0.54, "range": "0.49 eV, 251% of their mean size (0.05 eV without RPBE)", "signs": "agree"}, "reaction_energy_eV": {"rev-vdW-DF2": -0.33, "r²SCAN+rVV10": -0.52, "optB88-vdW": -0.38, "RPBE": -0.24, "range": "0.28 eV, 76% of their mean size (0.19 eV without RPBE)", "signs": "agree"}, "rates": {"about": "By transition-state theory, at kT/h over the highest in free energy of the top and the two sides, with no tunnelling, diffusion or count of equivalent paths. Where two fragments meet, a constant is per site, and is to be multiplied by both coverages. The adsorbate's atoms vibrate harmonically on a rigid slab, with imaginary modes and those under 50 cm⁻¹ raised to that, which understates the entropy of what is loosely bound.", "°C": [200, 300, 400], "forward": {"rev-vdW-DF2_zero_point_change_to_the_top_eV": -0.24, "rev-vdW-DF2_prefactor_over_the_top_at_300_°C_per_s": "2.4e+12", "log10_rate_constant_per_s": {"rev-vdW-DF2": [4.8, 6.2, 7.1], "r²SCAN+rVV10": [3.5, 5.1, 6.2], "optB88-vdW": [4.9, 6.2, 7.2], "RPBE": [3.8, 5.3, 6.5], "range": [1.4, 1.1, 1.0], "range_without_RPBE": [1.4, 1.1, 1.0]}}, "backward": {"rev-vdW-DF2_zero_point_change_to_the_top_eV": -0.1, "rev-vdW-DF2_prefactor_over_the_top_at_300_°C_per_s": "1.5e+13", "log10_rate_constant_per_s": {"rev-vdW-DF2": [0.5, 2.8, 4.4], "r²SCAN+rVV10": [-2.8, 0.1, 2.1], "optB88-vdW": [0.1, 2.4, 4.1], "RPBE": [0.5, 2.8, 4.4], "range": [3.3, 2.7, 2.3], "range_without_RPBE": [3.3, 2.7, 2.3]}}, "from_the_gas": {"about": "Of an ideal gas that is trapped at every collision, and then either leaves or takes this step, on 15 sites a nm².", "collisions_per_site_and_s_at_10_Pa": [20000.0, 18000.0, 16000.0], "log10_chance_per_collision": {"rev-vdW-DF2": [-2.5, -2.5, -2.5], "r²SCAN+rVV10": [-2.1, -2.2, -2.2], "optB88-vdW": [-2.6, -2.6, -2.6], "RPBE": [-7.3, -6.5, -5.8], "range": [5.2, 4.3, 3.6], "range_without_RPBE": [0.5, 0.4, 0.4]}}}, "in_rev-vdW-DF2": {"apart": {"NH3*": "N to 1 Al", "H*": "H to 1 Al and 1 Cu", "NH2*": "N to 1 Al and 1 Cu"}, "along_the_path": {"before": {"eV_against_the_top_on_the_structures_mesh": -0.98, "parting_N1–H3_Å": 1.04, "bonded": "N to 1 Al"}, "top": {"eV_against_the_top_on_the_structures_mesh": 0.0, "parting_N1–H3_Å": 1.63, "bonded": "N to 1 Al; H to 1 Cu"}, "after": {"eV_against_the_top_on_the_structures_mesh": -1.26, "parting_N1–H3_Å": 4.62, "bonded": "N to 1 Al and 1 Cu; H to 1 Al and 1 Cu"}}, "at_the_top": {"bonds_to_the_slab_Å": {"N1–Al(s)": [1.9], "H3–Cu(s)": [1.77]}, "own_bonds_Å": {"N1–H2": 1.02, "N1–H4": 1.03}, "bader_charge_e": -0.68, "bader_charges_e": {"N1": -1.35, "H2": 0.35, "H3": -0.04, "H4": 0.35}, "work_function_eV": {"clean": 4.6, "with_it": 4.3}, "d_band_centre_of_the_bonded_atoms_when_clean_eV": -3.3, "largest_move_of_a_slab_atom_Å": 0.64, "wavenumbers_cm-1": "1038i 124 224 355 477 597 634 765 855 1501 3348 3440", "structure_Å": "N1 0.00 0.00 1.50; H2 0.49 -0.74 2.01; H3 1.26 0.77 0.80; H4 -0.35 0.67 2.19; Al(s) -1.17 -0.48 0.08; Cu(s) 2.71 0.82 -0.22"}}, "notes": ["No barrier was sought between the gas and its adsorbed state."], "run_times": ["a search for a fragment's poses with the learned potential PET-MAD (76 atoms): 172 s on 16 vCPUs (Intel Xeon).", "a search for a step's saddles with the learned potential PET-MAD (76 atoms): 1,032 s on 16 vCPUs (AMD EPYC).", "rev-vdW-DF2 search for a saddle and its ends in our DFT code, with the learned potential PET-MAD choosing the steps, 2 runs (76 atoms): 319 to 532 s each on 16 vCPUs (AMD EPYC).", "rev-vdW-DF2 relaxation of a slab in our DFT code (72 atoms): 53 s on 16 vCPUs (Intel Xeon).", "rev-vdW-DF2 single point on a slab in our DFT code, with a search for lower electronic states, 3 runs (72 to 76 atoms): 18 to 276 s each on 16 vCPUs (AMD EPYC, Intel Xeon).", "r²SCAN+rVV10 single point on a slab in our DFT code, with a search for lower electronic states, 2 runs (72 to 76 atoms): 152 to 167 s each on 16 vCPUs (Intel Xeon).", "optB88-vdW single point on a slab in our DFT code, with a search for lower electronic states, 2 runs (72 to 76 atoms): 28 to 34 s each on 16 vCPUs (AMD EPYC).", "RPBE single point on a slab in our DFT code, with a search for lower electronic states, 2 runs (72 to 76 atoms): 21 to 94 s each on 16 vCPUs (AMD EPYC, Intel Xeon).", "searches for saddles and their ends with a learned potential, and not DFT (76 atoms): 8 s on one shared H100.", "rev-vdW-DF2 force constants of an adsorbate by finite differences in our DFT code (76 atoms): 772 s on 16 vCPUs (Intel Xeon)."]}